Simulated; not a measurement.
{"material": "amorphous B₄₈N₂₉Si₂₃ at 2.197 g/cm³", "family": "covalent amorphous films", "design": {"base": "B", "second": "Si", "second_percent": 23, "third": "N", "third_percent": 29, "fourth": null, "fourth_percent": 0, "packing": 78}, "method": "VASP, version 6.6.1. Learned potentials (NEP89, and with Si also a NEP fitted to PBEsol) cool six melts of 100 to 155 atoms at the design's density, with springs that keep H₂, N₂ and O₂ from forming, and with Si also keep O from bonding to C or H. Each melt is cooled at four rates, and PET-MAD anneals the lowest in energy of those with no crystallites or stacked layers, so a design can end amorphous only because it was cooled faster. r²SCAN+rVV10 (PAW, one k-point) relaxes each glass's atoms at 0 K, and gives its stresses under strains of 1.5%, in which the potential proposes how the ions follow. Directions in which it slides are pinned, which can raise a modulus and lower κ, and a cell over 1.6 times as stiff as the median is left out. On four cells, r²SCAN gives the spectrum of independent electrons, whose empty bands are raised by HSE06's shift, and a finite field gives ε∞ and the Born charges, for κ. Where those miss their sum rule by over 0.015 e an atom the field is run again, and one that stays over 0.1 is left out. The index is from that ε∞, with the spectrum's dispersion. A cell has no ε∞ where its r²SCAN gap at the field's one k-point is under 0.25 eV, or where ε∞ differs by over 1.4 times between axes, is over 20, or lies far above its own spectrum's sum. Each cell's numbers of atoms are rounded so that it has an even number of electrons. The random starts are fixed, so a design always gives the same cells, and designs a point or two apart often share some.", "check_against_measurements": {"summary": "Against measurements on deposited films, at their measured densities, this method's mean error, and its root-mean-square error in a change, were: Young's modulus 15% high and 31% (9 cases, and 4 with no value); index 31% high and 76% (10 cases, and 7 with no value); dielectric constant κ 4% low and 23% (13 cases, and 1 with no value). Over amorphous materials of all sorts, they were 1% high and 2% for 50 bond lengths, and 1% high and 13% for 53 coordination numbers. The index did no better than predicting no change. No formation energy or thermal conductivity was compared.", "properties": {"Young's modulus": {"bar": "missed, with an error in a change of 31%, against a bar of 22% and 143% for predicting no change", "least_change_taken_as_resolved": "37%"}, "dielectric constant κ": {"bar": "missed, with an error in a change of 23%, against a bar of 15% and 40% for predicting no change", "least_change_taken_as_resolved": "27%"}, "mean bond length": {"bar": "missed, with an error in a change of 2.7% among films, against a bar of 2% and 22% for predicting no change", "least_change_taken_as_resolved": "4%"}, "mean coordination number": {"bar": "missed, with an error in a change of 13% (15% among films), against a bar of 10% and 69% for predicting no change", "least_change_taken_as_resolved": "17%"}}, "failed": {"refractive index": "an error in a change of 76%, against a bar of 3.5% and 18% for predicting no change"}}, "no_result": "Too few cells gave a relaxed glass. 4 of the 6 melts ended with crystallites or stacked layers, and are left out. Cell 1 gave no response to a field. Its ε∞ was very uneven or far too large, as a level in the gap can make it, and is left out.", "run_times": ["melt and quenches on learned NEPs in LAMMPS, and an anneal on PET-MAD-S 1.6, 6 runs (99 to 101 atoms): 4,054 to 5,542 s each on 4 vCPUs (AMD EPYC).", "r²SCAN+rVV10 relaxation in VASP, 2 runs (99 to 101 atoms): 622 to 777 s each on 16 vCPUs (AMD EPYC).", "r²SCAN response to a field in VASP (99 atoms): 1,391 s on 16 vCPUs (AMD EPYC).", "r²SCAN+rVV10 force constants in VASP (99 atoms): 598 s on 16 vCPUs (AMD EPYC).", "r²SCAN+rVV10 elastic constants in VASP, 2 runs (99 to 101 atoms): 1,019 to 1,116 s each on 16 vCPUs (AMD EPYC).", "HSE06 levels in VASP (99 atoms): 137 s on 16 vCPUs (AMD EPYC).", "r²SCAN optical spectrum in VASP (99 atoms): 247 s on 16 vCPUs (Intel Xeon)."]}